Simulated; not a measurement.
{"formula": "SiP2", "space_group": "Pbam", "property": "Seebeck coefficient against doping and temperature", "of": {"carriers": "electrons"}, "method": {"name": "Boltzmann equation at a constant relaxation time, on r²SCAN's bands with spin–orbit coupling and without rVV10", "program": "The DFT code and BoltzTraP2 26.3.1", "known_error": "In our only tests with gaps over 1 eV in r²SCAN, on three oxides and TiCoSb, whose gaps reach 2.2 eV, it fell short of all 14 measured coefficients, typically by a third. Our checks add no k-points between the lines that a note describes, so a value can occasionally be off by several times what they show, above all where many bands cross near an edge, as in a supercell."}, "notes": ["Each mass is that of one parabolic band with as many electrons and the same conductivity or Seebeck coefficient.", "The values without an axis are for grains of all orientations side by side.", "While one sign of carrier conducts, the coefficient depends on how the relaxation time changes with energy, and not on its length. The second set of values has scattering in proportion to the density of states, which in doped crystals missed measurements by more, nearly always falling short, and sometimes had the wrong sign.", "Doping only moves the Fermi level in the static crystal's bands, which is crude at 10²¹ per cm³. Phonon drag and polarons are left out, and whether the crystal can be so doped or so heated isn't calculated.", "The remaining notes are on the crystal's structure and ground state.", "The gap in r²SCAN+rVV10 is typically 20 to 30% too narrow, by our tests."], "structure": {"cell": {"a": 9.917, "b": 14.535, "c": 3.439}, "sites": [["Si", "4g", 0.093, 0.1505, 0], ["Si", "4h", 0.1895, 0.7661, 0.5], ["P", "4g", 0.1709, 0.2959, 0], ["P", "4g", 0.2277, 0.5529, 0], ["P", "4h", 0.0422, 0.8849, 0.5], ["P", "4h", 0.1109, 0.6145, 0.5]], "relaxed_in": "r²SCAN+rVV10", "starting_structure": "a calculated one from the Materials Project"}, "values": {"net_doping_per_cm3": [1e+18, 1e+19, 1e+20, 1e+21], "seebeck_coefficient_microvolt_per_K": {"300 K": [-533, -338, -168, -59], "600 K": [-651, -454, -263, -105], "900 K": [-708, -511, -316, -137]}, "seebeck_coefficient_with_scattering_by_density_of_states_microvolt_per_K": {"300 K": [-447, -254, -93, -21], "600 K": [-561, -364, -179, -61], "900 K": [-632, -436, -244, -98]}, "seebeck_coefficient_by_axis_microvolt_per_K": {"a": {"300 K": [-497, -302, -149, -100], "600 K": [-683, -487, -306, -138], "900 K": [-742, -547, -352, -156]}, "b": {"300 K": [-496, -301, -128, -66], "600 K": [-618, -421, -236, -99], "900 K": [-682, -488, -295, -124]}, "c": {"300 K": [-539, -344, -172, -54], "600 K": [-651, -454, -262, -102], "900 K": [-707, -510, -314, -135]}}, "conductivity_over_relaxation_time_1e18_per_ohm_m_s": {"300 K": [0.08, 0.8, 7.6, 58], "600 K": [0.068, 0.68, 6.6, 53], "900 K": [0.059, 0.58, 5.7, 49]}, "conductivity_over_relaxation_time_by_axis_1e18_per_ohm_m_s": {"a": {"300 K": [0.015, 0.15, 1.1, 15], "600 K": [0.012, 0.12, 1.2, 14], "900 K": [0.013, 0.13, 1.3, 13]}, "b": {"300 K": [0.02, 0.2, 1.6, 8.7], "600 K": [0.013, 0.13, 1.1, 7.9], "900 K": [0.0096, 0.095, 0.91, 7.1]}, "c": {"300 K": [0.21, 2.1, 20, 150], "600 K": [0.18, 1.8, 17, 140], "900 K": [0.15, 1.5, 15, 130]}}, "undoped_seebeck_coefficient_microvolt_per_K": {"600 K": -703, "900 K": -499}, "undoped_seebeck_coefficient_with_scattering_by_density_of_states_microvolt_per_K": {"600 K": -724, "900 K": -463}, "undoped_seebeck_coefficient_by_axis_microvolt_per_K": {"a": {"600 K": 407, "900 K": 150}, "b": {"600 K": null, "900 K": 289}, "c": {"600 K": -1072, "900 K": -734}}, "undoped_conductivity_over_relaxation_time_1e18_per_ohm_m_s": {"600 K": 1.5e-05, "900 K": 0.0026}, "undoped_conductivity_over_relaxation_time_by_axis_1e18_per_ohm_m_s": {"a": {"600 K": 5.9e-06, "900 K": 0.001}, "b": {"600 K": 5.5e-06, "900 K": 0.00091}, "c": {"600 K": 3.3e-05, "900 K": 0.0059}}, "undoped_carriers_of_each_sign_per_cm3": {"600 K": 170000000000000.0, "900 K": 3.4e+16}, "fermi_level_above_the_conduction_band_bottom_eV": {"300 K": [-0.09, -0.03, 0.05, 0.2], "600 K": [-0.25, -0.13, 0.0, 0.18], "900 K": [-0.44, -0.26, -0.07, 0.16]}, "conductivity_mass_in_electron_masses": {"300 K": [0.35, 0.35, 0.37, 0.48], "600 K": [0.41, 0.42, 0.43, 0.53], "900 K": [0.48, 0.48, 0.49, 0.57]}, "seebeck_mass_in_electron_masses": {"300 K": [1.4, 1.4, 1.6, 2.0], "600 K": [1.7, 1.7, 1.8, 1.9], "900 K": [1.8, 1.8, 1.8, 1.8]}, "highest_power_factor_over_relaxation_time_1e10_W_per_m_K2_s": {"300 K": 25, "600 K": 65, "900 K": 95}, "doping_at_that_power_factor_per_cm3": {"300 K": 4e+20, "600 K": 5e+20, "900 K": 7e+20}, "seebeck_coefficient_at_that_power_factor_microvolt_per_K": {"300 K": -98, "600 K": -148, "900 K": -165}, "with_a_coefficient_of_at_least_100_microvolt_per_K": {"highest_power_factor_over_relaxation_time_1e10_W_per_m_K2_s": {"300 K": 25}, "doping_at_that_power_factor_per_cm3": {"300 K": 4e+20}, "seebeck_coefficient_at_that_power_factor_microvolt_per_K": {"300 K": -102}}, "gap_of_these_bands_eV": 1.41}, "ground_state": {"method": "r²SCAN+rVV10", "program": "dft", "energy_above_hull_meV_per_atom": 23, "magnetic_order": "none"}, "notes_on_the_results": {"notes": ["The bands have a gap of 1.41 eV, against a gap of 1.41 eV without spin–orbit coupling.", "The sums count the calculated bands' states within 1.2 eV of the band edges, with BoltzTraP2's limit on the Fermi function's argument (fd._FD_XMAX) set to 60. For the second set, our script finds the mean squared velocity at each energy in bins of 0.005 meV, on up to eight randomly shifted k-meshes.", "BoltzTraP2 interpolated the bands from 984 k-points that symmetry leaves distinct, and misses further points near the edges by about 1 meV. The crystal's lattice planes lie up to 14.5 Å apart, so each k-point near a band edge was put on a line of 16 across the zone, at right angles to those planes. As a check, the sums were repeated with lines of half as many, and with a Fourier series that is smoother from one line to the next, each time with other random shifts. That changes the given tables of Seebeck coefficients and conductivities by 5% or less, with a coefficient's size taken as at least 86 μV/K and at most 500. Any that it changes by over 5%, or doesn't give, is null, as is an axis's coefficient wherever its conductivity is. So is any mass or power factor that rests on one, or itself changes by over 10%, or whose best doping isn't settled.", "The undoped values hang on the gap, and the coefficient above all on the assumption that electrons and holes have the same relaxation time. At 600 and 900 K they hold only for a perfect crystal, since a real one's defects can outnumber so few carriers. At 300 K so few carriers cross the gap that they aren't given.", "The highest power factor is sought among the dopings of 10¹⁷ to 10²¹ per cm³ that give the coefficient the carriers' own sign, and leave the Fermi level within 0.5 eV of the gap. At 300 K its coefficient is under 100 μV/K in size, so the carriers' own conduction of heat would leave a poor thermoelectric.", "The remaining notes are on the crystal's structure and ground state.", "The crystal lies 23 meV per atom above another structure of this formula, a measured one (COD 8104412) in space group Pa-3, whose strongest bonds, judged by their lengths, form a three-dimensional network."]}, "run_times": {"this_property": ["r²SCAN single point (24 atoms, 20 k-points): 10 s on 4 vCPUs (AMD EPYC).", "r²SCAN single point (24 atoms, 84 k-points): 7 s on 16 vCPUs (AMD EPYC).", "r²SCAN single point with band energies, 2 runs (24 atoms, 20 k-points): 8 s (bands at 24 k-points) and 10 s (bands at 43 k-points) on 16 vCPUs (AMD EPYC).", "r²SCAN single point with band energies (24 atoms, 20 k-points, bands at 7 k-points): 11 s on 4 vCPUs (AMD EPYC).", "r²SCAN+SOC single point with band energies, 4 runs (24 atoms, 20 k-points): from 21 s (bands at 24 k-points) to 74 s (bands at 252 k-points) on 16 vCPUs (AMD EPYC), summing to 3.7 min.", "r²SCAN+SOC single point with band energies, 3 runs (24 atoms, 20 k-points, bands at 173 k-points): 99 s to 3.8 min each on 16 vCPUs (Intel Xeon), summing to 7.5 min.", "BoltzTraP2, band interpolation and Boltzmann transport, 3 runs (24 atoms, 20 bands): from 21 s to 29 s (both of those: 984 irreducible k-points) on 4 vCPUs (Intel Xeon), summing to 78 s.", "Together these used 3.2 vCPU-hours."]}}